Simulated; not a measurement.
{"material": "amorphous SiO₂/largely crystalline HfO₂ with an oxide layer of 50% Ge and 50% Rb, at 3.6×10¹⁴ cations/cm²", "family": "thinner and thicker dipole layers between amorphous silica and largely crystalline hafnia", "design": {"dopant": "Rb", "codopant": "Ge", "share": 50, "cations": 4}, "added_cations_1e14_per_cm2": {"Ge": 1.81, "Rb": 1.81}, "method": "Learned potentials made this structure. NEP89 quenched the two films, and PET-MAD relaxed them, and then, with every mass set to 25 u, melted the middle of the stack at 5000 K, held it at 3200 K for 4.5 ps, cooled it to 1400 K in 9 ps and then to 100 K, and relaxed it. r²SCAN at 500 eV (PAW, Γ point, dipole correction) then relaxed it for up to 12 steps, towards 0.12 eV/Å. Atoms tagged 0 stayed where the potentials put them, and those tagged 2 moved as one body. The undoped stacks' and crystalline oxides' values were calculated beforehand in the DFT code, with the same PAW files. A threshold shift is the vacuum step of a blank, which is the same stack with a layer of HfO₂, less this stack's. The blank's layer has as many cations as this one. What HSE06 adds to the blank is taken from a blank with eight. No cell was tested for whether bonds still join the silica to the hafnia.", "check_against_measurements": "At this dose the method failed its check. With La, Al and Y, mean shifts from the blank were 0.165 V off, where predicting no shift gives 0.166, though the three came out in the measured order. From the stack with no layer, which wasn't the check's zero, they were 0.05 V off. The measured values were interpolated or scaled from other doses, and the other elements and quantities are unchecked at this one. No measured shift was compared for Ge. No measured shift was compared for Rb.", "limits": "There is no silicon channel, gate metal or fixed charge, and the layer was put at the interface by hand. The potentials have no explicit long-range electrostatics. PET-MAD's energies favour large dipoles more than r²SCAN's do, so it probably exaggerates differences between layers. The slab's free faces can set its gap. The melt's height is fixed by an assumed volume for each oxide, which the added thickness mostly repeats.", "note": "This is one small glass. Its step scatters from glass to glass by 0.6 to 1.2 V, depending on the layer, so only the mean of many is a prediction. A state's shares are as the DFT code divides it among the atoms, and another division would give other shares.", "zero_of_the_shifts": "The blank only adds HfO₂ to HfO₂, which should shift nothing, yet its vacuum step lies 0.21 ± 0.05 V from that of the stack with no layer, for an unknown cause. So the zero of these shifts is unsure by about that much, and those from the blank were mostly more negative than the measured ones.", "threshold_shift_of_all_cells_V": {"mean": -0.811, "standard_error": 0.086, "cells": 125, "mean_from_the_stack_with_no_layer": -0.596}, "r2SCAN": {"vacuum_step_hafnia_less_silica_eV": 0.409, "slab_gap_eV": 3.177, "highest_filled_state_shares": {"Si": 0.0, "O": 0.94, "Hf": 0.06, "Ge": 0.0, "Rb": 0.0}, "lowest_empty_state_shares": {"Si": 0.42, "O": 0.57, "Hf": 0.0, "Ge": 0.0, "Rb": 0.01}, "threshold_shift_V": -1.849, "largest_force_left_eV_per_angstrom": 0.108, "dopants": {"Ge": {"effective_coordination_number": 4.27, "oxygen_bond_angstrom": 1.8, "share_of_its_oxygens_on_Si": 0.11, "share_of_its_oxygens_on_Hf": 0.89}, "Rb": {"effective_coordination_number": 7.02, "oxygen_bond_angstrom": 3.069, "share_of_its_oxygens_on_Si": 0.73, "share_of_its_oxygens_on_Hf": 0.6}}, "Si_O_Si_bridges": 43, "oxygens_on_one_Si": 10, "O_O_bonds": 0}, "structure_from_the_learned_potentials": {"cell_angstrom": [10.5, 10.5, 28.0], "elements": "Si Si Si O O Si O Si O O O O O Si O Si O Si O O O Si O O Si O O O O O Si Si Si O Si Si O Si O O O O Si O Si O O O O O Si Si O O O Si Si O O O Si O O Si O O O O O O O O O O Hf O Hf Hf Hf O O Hf O O O O O O Hf Hf O Hf Hf O O Hf Hf O O Hf Hf Hf O O O Hf O Hf O Hf Hf O O O O O Hf O O Hf O O O O O O O O O O Hf O O O O O Hf O O Hf O O O Hf O O O O Ge Ge Rb O Rb", "tags": "011111111000010101011101111100100011001111100111110000000001000010010111211122221121122112212122121221212111221211121122111121211211222121222221111111111", "positions_angstrom": [[6.223, 4.49, 6.629], [6.039, 4.657, 9.644], [8.176, 2.606, 10.646], [2.46, 4.457, 11.522], [10.323, 8.415, 16.696], [1.526, 5.592, 10.865], [2.098, 6.697, 9.842], [10.211, 7.426, 15.373], [0.53, 4.877, 9.876], [4.187, 0.811, 5.978], [7.568, 8.087, 6.08], [6.368, 3.982, 8.157], [7.666, 4.291, 5.881], [4.359, 6.211, 13.984], [9.73, 7.758, 7.561], [4.693, 1.152, 12.115], [4.166, 2.169, 8.173], [7.367, 2.003, 13.397], [9.373, 4.705, 7.816], [8.389, 2.616, 12.262], [1.6, 10.429, 15.057], [1.562, 7.538, 12.908], [4.89, 8.663, 6.434], [0.497, 7.997, 14.025], [8.446, 0.822, 15.951], [5.966, 6.256, 10.185], [6.416, 9.141, 10.539], [8.481, 1.443, 14.418], [3.679, 10.112, 8.272], [10.27, 10.38, 7.289], [7.219, 10.24, 9.542], [9.988, 9.17, 8.303], [6.169, 7.696, 6.889], [6.127, 0.39, 8.454], [5.557, 7.868, 9.874], [4.04, 4.166, 11.664], [9.416, 6.224, 5.532], [9.2, 7.764, 6.026], [9.484, 2.963, 9.818], [4.693, 5.282, 12.644], [2.963, 7.017, 13.579], [1.823, 8.577, 11.613], [2.209, 8.302, 10.022], [8.571, 9.499, 8.98], [10.389, 3.931, 8.828], [5.599, 7.23, 14.202], [7.683, 1.103, 10.31], [7.146, 3.886, 10.542], [0.801, 6.284, 12.134], [7.797, 1.938, 16.928], [9.216, 4.729, 6.185], [3.746, 9.859, 6.652], [6.428, 7.874, 8.513], [5.076, 3.48, 6.024], [2.205, 9.547, 6.111], [0.645, 10.102, 5.956], [0.906, 2.618, 6.286], [0.977, 9.071, 8.923], [0.717, 1.18, 5.484], [4.583, 4.175, 10.141], [3.995, 2.358, 6.552], [5.842, 6.102, 6.591], [2.51, 2.918, 6.16], [4.596, 0.791, 8.935], [4.547, 0.875, 10.52], [0.59, 2.769, 7.906], [10.373, 3.712, 5.609], [3.948, 8.259, 9.965], [10.183, 8.895, 5.26], [7.893, 9.86, 15.626], [6.225, 1.022, 12.715], [4.292, 2.719, 12.283], [9.73, 4.778, 20.917], [1.108, 8.711, 18.965], [7.856, 4.865, 17.532], [4.5, 9.898, 15.311], [0.981, 0.643, 21.21], [6.23, 8.552, 22.307], [2.726, 3.305, 22.31], [6.23, 10.026, 20.918], [5.277, 1.569, 16.74], [9.522, 2.169, 18.497], [6.23, 2.053, 20.725], [0.749, 0.829, 18.941], [2.722, 3.856, 17.031], [4.478, 2.009, 22.682], [0.98, 2.014, 22.682], [4.611, 0.868, 19.086], [6.27, 2.179, 18.519], [9.73, 3.307, 22.31], [2.731, 10.028, 20.924], [6.824, 8.165, 15.55], [6.227, 3.304, 22.309], [4.434, 3.451, 18.83], [0.98, 7.262, 22.683], [9.733, 8.556, 22.311], [4.377, 10.17, 17.378], [2.73, 2.056, 20.724], [7.948, 0.985, 19.162], [4.48, 0.642, 21.209], [4.478, 5.89, 21.203], [4.987, 3.016, 15.4], [6.233, 7.302, 20.72], [0.448, 6.063, 18.974], [7.976, 2.009, 22.681], [1.104, 10.168, 17.166], [6.036, 9.051, 17.179], [2.677, 2.38, 18.627], [7.981, 7.259, 22.676], [0.979, 5.895, 21.207], [6.341, 7.723, 18.699], [0.976, 4.456, 22.736], [0.887, 3.332, 18.729], [8.61, 7.24, 15.054], [3.457, 2.04, 14.69], [4.478, 4.45, 22.731], [0.99, 4.964, 17.444], [2.68, 0.976, 17.23], [9.736, 2.058, 20.726], [2.731, 8.554, 22.309], [4.351, 8.636, 18.994], [4.291, 5.133, 15.238], [0.396, 6.026, 15.797], [8.086, 8.72, 18.831], [7.978, 4.451, 22.732], [8.108, 6.219, 18.984], [9.732, 10.028, 20.923], [2.699, 6.35, 17.84], [9.608, 4.048, 17.071], [6.229, 4.775, 20.917], [9.77, 7.781, 18.748], [2.746, 8.913, 17.147], [4.481, 7.257, 22.676], [2.729, 7.305, 20.723], [9.74, 7.308, 20.724], [3.624, 0.168, 12.8], [7.979, 5.89, 21.205], [6.063, 4.02, 16.972], [2.727, 4.778, 20.921], [7.98, 0.64, 21.21], [4.482, 9.698, 22.734], [7.978, 9.7, 22.735], [0.982, 9.704, 22.74], [4.328, 5.071, 17.581], [4.967, 6.091, 19.093], [9.947, 0.885, 16.658], [7.831, 3.535, 18.963], [6.517, 3.155, 14.149], [2.729, 7.917, 18.723], [3.222, 0.27, 14.55], [7.799, 5.693, 12.788], [6.623, 6.614, 16.913], [0.651, 2.537, 14.21]]}, "structure_after_r2SCAN": {"cell_angstrom": [10.5, 10.5, 28.0], "elements": "Si Si Si O O Si O Si O O O O O Si O Si O Si O O O Si O O Si O O O O O Si Si Si O Si Si O Si O O O O Si O Si O O O O O Si Si O O O Si Si O O O Si O O Si O O O O O O O O O O Hf O Hf Hf Hf O O Hf O O O O O O Hf Hf O Hf Hf O O Hf Hf O O Hf Hf Hf O O O Hf O Hf O Hf Hf O O O O O Hf O O Hf O O O O O O O O O O Hf O O O O O Hf O O Hf O O O Hf O O O O Ge Ge Rb O Rb", "tags": "011111111000010101011101111100100011001111100111110000000001000010010111211122221121122112212122121221212111221211121122111121211211222121222221111111111", "positions_angstrom": [[6.223, 4.49, 6.629], [6.011, 4.69, 9.632], [8.141, 2.627, 10.639], [2.406, 4.552, 11.525], [10.174, 8.642, 16.584], [1.473, 5.668, 10.849], [2.066, 6.743, 9.808], [10.088, 7.653, 15.272], [0.522, 4.9, 9.852], [4.187, 0.811, 5.978], [7.568, 8.087, 6.08], [6.368, 3.982, 8.157], [7.666, 4.291, 5.881], [4.282, 6.383, 13.895], [9.73, 7.758, 7.561], [4.614, 1.263, 12.092], [4.166, 2.169, 8.173], [7.263, 2.129, 13.372], [9.373, 4.705, 7.816], [8.326, 2.683, 12.242], [1.366, 10.742, 14.977], [1.481, 7.67, 12.852], [4.89, 8.663, 6.434], [0.423, 8.197, 13.933], [8.27, 1.036, 15.949], [6.019, 6.284, 10.194], [6.425, 9.149, 10.538], [8.367, 1.599, 14.404], [3.679, 10.112, 8.272], [10.27, 10.38, 7.289], [7.219, 10.25, 9.549], [9.988, 9.17, 8.303], [6.169, 7.696, 6.889], [6.127, 0.39, 8.454], [5.567, 7.878, 9.884], [3.994, 4.3, 11.608], [9.416, 6.224, 5.532], [9.2, 7.764, 6.026], [9.448, 2.994, 9.806], [4.64, 5.433, 12.57], [2.866, 7.128, 13.507], [1.803, 8.675, 11.552], [2.213, 8.339, 10.003], [8.571, 9.499, 8.98], [10.389, 3.931, 8.828], [5.498, 7.432, 14.068], [7.694, 1.108, 10.303], [7.067, 3.866, 10.524], [0.719, 6.41, 12.07], [7.603, 2.206, 16.847], [9.216, 4.729, 6.185], [3.746, 9.859, 6.652], [6.428, 7.874, 8.513], [5.076, 3.48, 6.024], [2.205, 9.547, 6.111], [0.645, 10.102, 5.956], [0.906, 2.618, 6.286], [0.977, 9.071, 8.923], [0.717, 1.18, 5.484], [4.501, 4.327, 10.059], [3.995, 2.358, 6.552], [5.842, 6.102, 6.591], [2.51, 2.918, 6.16], [4.596, 0.791, 8.935], [4.545, 0.886, 10.507], [0.59, 2.769, 7.906], [10.373, 3.712, 5.609], [3.96, 8.261, 9.95], [10.183, 8.895, 5.26], [7.715, 10.074, 15.654], [6.14, 1.11, 12.708], [4.315, 2.851, 12.157], [9.535, 5.053, 20.831], [0.912, 8.971, 18.894], [7.685, 5.091, 17.478], [4.261, 10.187, 15.226], [0.786, 0.918, 21.124], [6.035, 8.826, 22.221], [2.531, 3.58, 22.223], [6.035, 10.3, 20.832], [5.107, 1.794, 16.657], [9.35, 2.437, 18.45], [6.034, 2.328, 20.638], [0.609, 1.102, 18.872], [2.523, 4.1, 16.931], [4.283, 2.283, 22.596], [0.785, 2.288, 22.596], [4.41, 1.13, 18.989], [6.091, 2.427, 18.452], [9.535, 3.582, 22.223], [2.536, 10.303, 20.837], [6.705, 8.354, 15.455], [6.032, 3.579, 22.223], [4.236, 3.703, 18.748], [0.785, 7.536, 22.597], [9.538, 8.831, 22.225], [4.188, 10.398, 17.288], [2.535, 2.33, 20.638], [7.767, 1.241, 19.071], [4.284, 0.916, 21.123], [4.282, 6.165, 21.116], [4.866, 3.23, 15.336], [6.038, 7.577, 20.634], [0.235, 6.336, 18.878], [7.781, 2.284, 22.594], [0.929, 10.416, 17.098], [5.779, 9.202, 17.034], [2.489, 2.614, 18.538], [7.786, 7.533, 22.59], [0.784, 6.17, 21.12], [6.157, 7.965, 18.605], [0.781, 4.73, 22.65], [0.709, 3.604, 18.663], [8.505, 7.497, 14.881], [3.302, 2.341, 14.57], [4.283, 4.724, 22.644], [0.816, 5.227, 17.391], [2.498, 1.223, 17.12], [9.541, 2.332, 20.639], [2.536, 8.829, 22.223], [4.159, 8.895, 18.932], [4.193, 5.352, 15.165], [0.242, 6.233, 15.688], [7.882, 8.989, 18.715], [7.783, 4.726, 22.645], [7.922, 6.479, 18.905], [9.537, 10.303, 20.836], [2.511, 6.588, 17.797], [9.434, 4.287, 16.992], [6.034, 5.05, 20.831], [9.569, 8.052, 18.675], [2.554, 9.149, 17.064], [4.286, 7.531, 22.59], [2.534, 7.58, 20.636], [9.545, 7.582, 20.637], [3.441, 0.392, 12.744], [7.784, 6.165, 21.118], [5.89, 4.257, 16.907], [2.532, 5.052, 20.834], [7.784, 0.915, 21.123], [4.287, 9.973, 22.648], [7.783, 9.975, 22.649], [0.787, 9.978, 22.653], [4.137, 5.296, 17.507], [4.807, 6.342, 18.975], [9.758, 1.122, 16.658], [7.652, 3.787, 18.91], [6.401, 3.307, 14.062], [2.539, 8.176, 18.661], [2.99, 0.577, 14.482], [7.721, 5.793, 12.774], [6.548, 6.842, 16.795], [0.478, 2.961, 14.476]]}, "run_times": ["melt and quench of 2 cells with the learned potential PET-MAD, 64 runs (153 atoms): 1,929 to 5,661 s each on 4 vCPUs (AMD EPYC, Intel Xeon).", "r²SCAN relaxation, 128 runs (153 atoms): 96 to 841 s each on 16 vCPUs (AMD EPYC, Intel Xeon).", "HSE06 single point, 4 runs (153 atoms): 446 to 728 s each on 16 vCPUs (AMD EPYC, Intel Xeon)."]}